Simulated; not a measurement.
{"formula": "KErIn2Br6", "space_group": "R3", "property": "effective masses", "method": {"name": "r²SCAN+rVV10 without spin–orbit coupling or phonons, as the bare bands' conductivity masses, averaged over each edge's carriers at 300 K", "program": "Our DFT code and BoltzTraP2 26.3.1"}, "notes": ["A carrier's mass is the harmonic mean over directions.", "The distance to the next band is the least at one k-point, among the states within 0.1 eV of the edge.", "Spin–orbit coupling on its heavy atoms can change the masses markedly.", "Real 4f levels, which are left out, can lie within the gap, and then take the place of a band edge.", "Coordinates of k are in the reciprocal axes of the conventional cell.", "The remaining notes are on the crystal's structure and ground state.", "Er is calculated as trivalent, with its 4f electrons held in the core, so their moment and levels are left out. Its PAW file is pslibrary's, regenerated with an added f projector that was set by agreement with VASP.", "The gap in r²SCAN+rVV10 is usually too narrow, but the 4f levels that are left out, above all Pr's and Tb's, can really lie inside a wide gap, and make the real one narrower still."], "caution": "Some of these results are doubtful; see the notes after them.", "structure": {"cell": {"a": 8.149, "c": 18.417}, "sites": [["K", "3a", 0, 0, 0], ["Er", "3a", 0, 0, 0.4858], ["In", "3a", 0, 0, 0.2608], ["In", "3a", 0, 0, 0.7756], ["Br", "9b", 0.0207, 0.4144, 0.23], ["Br", "9b", 0.0758, 0.682, 0.0575]], "relaxed_in": "r²SCAN+rVV10", "starting_structure": "a calculated one from the Alexandria database"}, "values": {"electron_mass_mₑ": 1.2, "electron_masses_by_direction_mₑ": {"in the ab plane": 1.4, "along c": 0.88}, "electron_density_of_states_mass_mₑ": 3.8, "effective_density_of_conduction_states_at_300_K_per_cm3": 1.9e+20, "conduction_bottom_at": "near k = (0.5, −0.37, 0.94)", "distance_to_the_next_conduction_band_eV": 0.12, "hole_mass_mₑ": 3.4, "hole_masses_by_direction_mₑ": {"in the ab plane": 3.6, "along c": 3.1}, "hole_density_of_states_mass_mₑ": 3.5, "effective_density_of_valence_states_at_300_K_per_cm3": 1.6e+20, "valence_top_at": "zone-boundary point k = (0, 0, 1.5)", "distance_to_the_next_valence_band_eV": 0.22}, "ground_state": {"method": "r²SCAN+rVV10", "program": "our DFT code", "energy_above_hull_meV_per_atom": 43, "magnetic_order_without_4f_moments": "none"}, "notes_on_the_results": {"notes": ["The remaining notes are on the crystal's structure and ground state.", "The crystal's relaxation moved far from the starting structure."], "on_the_method": {"known_error": "We have no test on bands as narrow as its holes', whose masses depend strongly on the functional, and whose real carriers often hop as small polarons."}}, "run_times": {"this_property": ["Our DFT code, r²SCAN+rVV10 single point with band energies, 2 runs (10 atoms, 3×3×3 k-mesh): 9 s (bands at 1 k-point) and 24 s (bands at 30 k-points) on 4 vCPUs (Intel Xeon).", "Our DFT code, r²SCAN+rVV10 single point with band energies, 4 runs (10 atoms, 3×3×3 k-mesh): from 18 s (bands at 223 k-points) to 79 s (bands at 267 k-points) on 16 vCPUs (Intel Xeon), summing to 2.9 min.", "BoltzTraP2, band interpolation and Boltzmann transport (10 atoms, 5 bands, 488 irreducible k-points): 3 s on 4 vCPUs (AMD EPYC).", "Together these used 48 vCPU-minutes."]}}